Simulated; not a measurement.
{"formula": "AuInSn", "space_group": "Pnma", "property": "band gap", "method": {"name": "HSE06, without phonons or spin–orbit coupling", "program": "dft", "known_error": "In our tests HSE06 closed several narrow gaps, of up to 0.3 eV, and an optical one of 0.75 eV. A zero can also be false where the real crystal has a lower symmetry."}, "notes": ["The remaining notes are on the crystal's structure and ground state.", "r²SCAN puts grey tin, the reference for Sn, about 0.1 eV per atom too far below white tin, the metal (against the real difference in Mehl et al., arXiv:2010.07168). So a metal's formation energy can be about 0.1 eV too high for each Sn atom, as our fit to measured intermetallics also finds, with a wide scatter. That changes its energy above the hull only where elemental Sn is a competing phase."], "values": {"band_gap_eV": 0.0, "band_gap_with_spin_orbit_eV": null}, "structure": {"cell": {"a": 9.474, "b": 4.672, "c": 6.607}, "sites": [["Au", "4c", 0.1231, 0.25, 0.2434], ["In", "4c", 0.3795, 0.25, 0.9977], ["Sn", "4c", 0.3688, 0.25, 0.4933]], "relaxed_in": "r²SCAN", "starting_structure": "a calculated one from the Alexandria database"}, "ground_state": {"method": "r²SCAN", "program": "dft", "energy_above_hull_meV_per_atom": 17, "band_gap_eV": 0.0, "band_gap_with_spin_orbit_eV": 0.0, "magnetic_order": "none"}, "notes_on_the_results": {"notes": ["HSE06 with spin–orbit coupling wasn't run, since so plain a metal would have no gap with it either."]}, "run_times": {"this_property": ["HSE06 single point with band energies (12 atoms, 64 k-points, bands at 10 k-points): 70 s on 16 vCPUs (Intel Xeon)."]}}